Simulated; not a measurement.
{"formula": "C14H10FNO2", "space_group": "P-1", "property": "effective masses", "method": {"name": "r²SCAN+rVV10 without spin–orbit coupling or phonons, as the bare bands' conductivity masses, averaged over each edge's carriers at 300 K", "program": "The DFT code and BoltzTraP2 26.3.1"}, "notes": ["A carrier's mass is the harmonic mean over directions.", "The distance to the next band is the least at one k-point, among the states within 0.1 eV of the edge.", "A density-of-states mass gives the effective density of states at 300 K, and can lie under the conductivity mass where a band isn't parabolic.", "Values are capped at 50 mₑ. A heavier mass is only rough, and the interpolation's noise can make it far too light.", "Coordinates of k are in the reciprocal axes of the conventional cell.", "The remaining notes are on the crystal's structure and ground state.", "In a crystal of molecules, the gap in r²SCAN+rVV10 was typically 35 to 45% narrower than by G₀W₀ in our tests."], "caution": "Some of these results are doubtful; see the notes after them.", "structure": {"cell": {"a": 6.868, "b": 7.901, "c": 9.856, "alpha": 90.2, "beta": 83.18, "gamma": 74.99}, "sites": [["C", "2i", 0.0514, 0.2145, 0.4885], ["C", "2i", 0.0844, 0.3311, 0.3883], ["C", "2i", 0.1801, 0.5762, 0.1847], ["C", "2i", 0.1964, 0.1462, 0.5746], ["C", "2i", 0.2135, 0.8977, 0.1779], ["C", "2i", 0.2183, 0.737, 0.1192], ["C", "2i", 0.239, 0.0305, 0.0907], ["C", "2i", 0.2507, 0.5285, 0.9466], ["C", "2i", 0.2524, 0.7094, 0.9785], ["C", "2i", 0.2666, 0.3814, 0.3719], ["C", "2i", 0.2702, 1.0036, 0.9487], ["C", "2i", 0.2793, 0.841, 0.8906], ["C", "2i", 0.3799, 0.1923, 0.5584], ["C", "2i", 0.4119, 0.3043, 0.4568], ["H", "2i", 0.034, 0.6152, 0.6751], ["H", "2i", 0.0206, 0.5965, 0.2258], ["H", "2i", 0.0918, 0.8206, 0.5007], ["H", "2i", 0.1684, 0.0569, 0.6532], ["H", "2i", 0.1875, 0.9219, 0.2877], ["H", "2i", 0.2343, 0.1582, 0.1331], ["H", "2i", 0.2885, 0.1117, 0.8851], ["H", "2i", 0.3043, 0.816, 0.7808], ["H", "2i", 0.4539, 0.5146, 0.2652], ["H", "2i", 0.4979, 0.1415, 0.6225], ["O", "2i", 0.208, 0.451, 0.0638], ["O", "2i", 0.2834, 0.4504, 0.8361], ["N", "2i", 0.3081, 0.5054, 0.2819], ["F", "2i", 0.4067, 0.655, 0.5638]], "relaxed_in": "r²SCAN+rVV10", "starting_structure": "a measured one from the Crystallography Open Database"}, "values": {"electron_mass_mₑ": 2.3, "electron_masses_by_direction_mₑ": {"at 3° from [110]": 0.99, "at 11° from [1−10]": 3.5, "normal to the ab plane": "over 50"}, "electron_density_of_states_mass_mₑ": 3.5, "effective_density_of_conduction_states_at_300_K_per_cm3": 1.7e+20, "conduction_bottom_at": "zone-boundary point k = (0.5, 0.5, 0)", "distance_to_the_next_conduction_band_eV": 0.55, "hole_mass_mₑ": 9.0, "hole_masses_by_direction_mₑ": {"at 18° from [10−1]": 5.0, "at 8° from [111]": 14, "at 13° from [1−10]": 17}, "hole_density_of_states_mass_mₑ": 6.2, "effective_density_of_valence_states_at_300_K_per_cm3": 3.9e+20, "valence_top_at": "zone-boundary point k = (0.5, 0, 0.5)", "distance_to_the_next_valence_band_eV": 0.11}, "ground_state": {"method": "r²SCAN+rVV10", "program": "dft", "energy_above_hull_meV_per_atom": 246, "magnetic_order": "none"}, "notes_on_the_results": {"notes": ["Electrons, whose edge lies at the zone-boundary point k = (0.5, 0.5, 0): 0.99 mₑ at 3° from [110], 3.46 at 11° from [1−10] and 210 normal to the ab plane, with a harmonic mean of 2.29. Their density-of-states mass, with all bands and valleys, is 3.53 mₑ. At the edge's own wavevector, the next band lies 0.75 eV higher. Among the states within 0.1 eV of the edge, that vertical distance falls to about 0.55 eV.", "The remaining notes are on the crystal's structure and ground state.", "Its volume ends 7% smaller than in the measured structure from which it began. The calculation leaves out thermal and zero-point expansion."], "on_the_method": {"known_error": "We have no test on crystals of molecules or on bands as narrow as its holes', whose masses depend strongly on the functional, and whose real carriers often hop as small polarons."}}, "run_times": {"this_property": ["r²SCAN+rVV10 single point with band energies, 4 runs (56 atoms, 24 k-points): from 32 s (bands at 61 k-points) to 68 s (bands at 320 k-points) on 16 vCPUs (Intel Xeon), summing to 3.4 min.", "BoltzTraP2, band interpolation and Boltzmann transport (56 atoms, 4 bands, 313 irreducible k-points): 4 s on 4 vCPUs (Intel Xeon).", "Together these used 54 vCPU-minutes."]}}